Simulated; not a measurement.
{"formula": "K2BaHgSb2", "space_group": "Pmc2_1", "property": "band gap", "method": {"name": "HSE06, without phonons or spin–orbit coupling, but for the values that name the coupling", "program": "dft", "known_error": "In our tests on 27 semiconductors to which it gave under 1 eV, HSE06 missed the measured gap by 0.2 eV on average."}, "notes": ["The change that spin–orbit coupling makes to the gap is from HSE06 made self-consistent with it.", "The gap with the coupling is the one to compare with measurement.", "In our tests on 16 gaps under 4 eV, HSE06 with the coupling was 0.2 eV narrower than measured on average, and it can be 1 eV narrower in an ionic crystal.", "Coordinates of k are in the reciprocal axes of the conventional cell."], "caution": "Some of these results are doubtful; see the notes after them.", "values": {"band_gap_eV": 0.31, "gap_type": "indirect, but nearly direct", "valence_top_at": "zone-boundary point k = (0, 0.5, 0)", "conduction_bottom_at": "Γ", "least_direct_gap_eV": 0.33, "least_direct_gap_at": "Γ", "band_gap_with_spin_orbit_eV": 0.15, "gap_type_with_spin_orbit": "direct, or nearly so", "least_direct_gap_with_spin_orbit_eV": 0.15}, "structure": {"cell": {"a": 5.013, "b": 9.794, "c": 8.574}, "sites": [["K", "2a", 0, 0.1619, 0], ["K", "2b", 0.5, 0.0753, 0.3274], ["Ba", "2a", 0, 0.454, 0.3527], ["Hg", "2b", 0.5, 0.3226, 0.6898], ["Sb", "2a", 0, 0.1776, 0.6094], ["Sb", "2b", 0.5, 0.384, 0.0684]], "relaxed_in": "r²SCAN+rVV10", "starting_structure": "a calculated one, made by putting other elements into a structure from the Materials Project or the Crystallography Open Database and relaxing it with the learned potential PET-OMat"}, "ground_state": {"method": "r²SCAN+rVV10", "program": "dft", "energy_above_hull_meV_per_atom": 0, "band_gap_eV": 0.11, "band_gap_with_spin_orbit_eV": 0.0, "magnetic_order": "none"}, "notes_on_the_results": {"notes": ["In so narrow a gap the coupling may have inverted the bands, which this calculation doesn't check."]}, "run_times": {"this_property": ["HSE06 single point (12 atoms, 32 k-points): 31 s on 16 vCPUs (Intel Xeon).", "HSE06 single point with band energies, 9 runs (12 atoms): from 14 s (8 k-points, bands at 4 k-points) to 1.9 min (24 k-points, bands at 5 k-points) on 16 vCPUs, summing to 7.8 min.", "HSE06+SOC single point with band energies, 3 runs (12 atoms, 24 k-points): from 5.3 min (bands at 1 k-point) to 10 min (bands at 5 k-points) on 16 vCPUs (Intel Xeon), summing to 25 min.", "Together these used 8.8 vCPU-hours."]}}